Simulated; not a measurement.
{"material": "amorphous Si₅₅La₃₅Al₁₀ oxynitride with 34% N", "family": "silicate glasses and oxynitrides", "design": {"base": "Si", "second": "La", "second_percent": 35, "third": "Al", "third_percent": 10, "fourth": null, "fourth_percent": 0, "nitrogen": 34}, "nominal_atomic_percent": {"Al": 3.97, "La": 13.9, "N": 20.49, "O": 39.78, "Si": 21.85}, "method": "One cell of this glass, which learned potentials quenched from the melt and DFT then relaxed. One cell's values scatter about the glass's. Springs kept the hot anions from pairing. So fast a quench leaves more disorder than a real glass has, and the composition may really crystallise or unmix. VASP then calculated the cells in r²SCAN+rVV10 at one k-point, without spin. A cell counts as relaxed if no force is over 0.15 eV/Å. A learned potential proposes how the ions follow a strain or a field, and directions in which it slides are pinned. That can leave one cell's modulus a fifth too high. The moduli are Voigt's averages, an upper bound. Neighbours are counted within 1.32 times the cation's usual distance to its three nearest anions, and their means are over the cations. The mean bond length averages each kind of bond's median. The formation energy is from the elements' crystals and molecules, whose runs had their own cutoff and k-meshes, with no correction. The electrons' responses are plain r²SCAN's. The spectrum is of independent electrons on a finer mesh, with the empty bands raised by HSE06's shift. Tauc's line is fitted where α is 30,000 to 200,000 per cm, and no gap is given where it ends well below the cells' lowest transitions. The index is at 633 nm, from ε∞ in a finite field, with that spectrum's dispersion.", "check_against_measurements": {"summary": "Against measurements on dense films and bulk glasses of oxides and oxynitrides, this method's mean error, and its root-mean-square error in a change, were: density 1% low and 5% (45 cases); Young's modulus 18% low and 21% (29 cases); index 1% high and 3% (34 cases); dielectric constant κ 3% low and 37% (76 cases); Tauc gap 13% low and 23% (31 cases, and 1 with no value). Over amorphous materials of all sorts, they were 1% high and 2% for 50 bond lengths, and 1% high and 13% for 53 coordination numbers. No formation energy or thermal conductivity was compared.", "properties": {"density": {"bar": "met", "least_change_taken_as_resolved": "12%"}, "Young's modulus": {"bar": "missed, with an error in a change of 21% (23% among films), against a bar of 11% and 64% for predicting no change", "least_change_taken_as_resolved": "26%"}, "refractive index": {"bar": "missed, with an error in a change of 4.1% among films, against a bar of 3.5% and 19% for predicting no change", "least_change_taken_as_resolved": "7%"}, "dielectric constant κ": {"bar": "missed, with an error in a change of 37% (45% among films), against a bar of 15% and 90% for predicting no change", "least_change_taken_as_resolved": "45%"}, "Tauc gap": {"bar": "missed, with an error in a change of 23%, against a bar of 9% and 39% for predicting no change", "least_change_taken_as_resolved": "26%"}, "mean bond length": {"bar": "missed, with an error in a change of 2.7% among films, against a bar of 2% and 22% for predicting no change", "least_change_taken_as_resolved": "4%"}, "mean coordination number": {"bar": "missed, with an error in a change of 13% (15% among films), against a bar of 10% and 69% for predicting no change", "least_change_taken_as_resolved": "17%"}}}, "atoms_in_the_cell": {"Al": 4, "La": 14, "N": 20, "O": 39, "Si": 21}, "density_g_per_cm3": 4.242, "youngs_modulus_gpa": 85.622, "mean_coordination": 4.718, "mean_bond_length_angstrom": 2.064, "formation_energy_ev_per_atom": -2.616, "static_dielectric_constant": 13.714, "refractive_index": 1.906, "tauc_gap_ev": 4.517, "bulk_modulus_gpa": 83.066, "shear_modulus_gpa": 32.232, "electronic_dielectric_constant": 3.533, "hse06_gap_between_levels_at_gamma_ev": 4.019, "failures": [], "structure_from_the_learned_potential": {"cubic_cell_side_angstrom": 11.156, "positions_angstrom": {"Al": [[5.885, 10.075, 10.409], [3.469, 10.039, 1.435], [10.35, 9.391, 1.128], [10.321, 7.552, 3.042]], "La": [[1.057, 9.701, 9.378], [9.458, 10.856, 4.192], [2.573, 1.487, 8.348], [1.601, 9.414, 5.508], [10.06, 6.785, 10.102], [7.279, 4.088, 9.039], [0.046, 3.037, 3.587], [5.884, 6.372, 0.064], [8.88, 1.056, 0.261], [6.906, 8.154, 6.424], [3.385, 3.368, 1.667], [6.891, 9.259, 2.673], [7.545, 0.527, 7.6], [10.181, 5.352, 6.657]], "N": [[9.346, 3.834, 2.281], [0.883, 2.43, 1.133], [2.598, 2.398, 3.918], [2.786, 3.33, 6.649], [2.26, 4.292, 10.77], [2.626, 0.443, 1.941], [3.882, 6.319, 9.556], [9.695, 9.261, 10.6], [1.318, 6.965, 10.365], [6.969, 2.374, 4.367], [3.268, 6.667, 4.217], [2.593, 10.145, 7.54], [5.483, 2.557, 2.369], [9.082, 4.034, 4.959], [9.415, 9.056, 2.625], [8.575, 9.417, 8.032], [7.405, 11.027, 9.998], [7.722, 0.419, 2.286], [5.29, 10.363, 6.456], [4.641, 4.193, 4.588]], "O": [[1.426, 5.573, 5.767], [7.608, 9.607, 4.785], [4.538, 1.669, 5.771], [0.029, 10.975, 0.99], [5.09, 9.985, 0.795], [10.678, 4.606, 0.063], [8.463, 3.221, 10.944], [4.565, 8.155, 7.604], [3.857, 5.809, 6.744], [6.195, 6.196, 8.141], [1.679, 5.321, 8.294], [0.476, 0.749, 8.023], [0.622, 7.398, 4.112], [0.412, 2.719, 9.578], [9.235, 1.642, 8.829], [8.969, 1.348, 5.798], [0.791, 0.322, 4.047], [3.487, 9.019, 2.889], [9.265, 6.269, 3.465], [9.18, 7.487, 6.268], [10.796, 3.158, 7.126], [6.942, 8.548, 10.227], [2.765, 6.809, 1.613], [8.386, 5.779, 0.379], [1.999, 0.559, 10.485], [3.193, 10.982, 4.663], [11.049, 8.083, 8.023], [5.553, 0.113, 3.775], [2.301, 9.128, 0.407], [0.223, 7.849, 1.445], [6.972, 4.878, 3.284], [5.75, 4.354, 10.723], [5.29, 7.181, 2.263], [5.811, 6.699, 5.107], [9.088, 5.432, 8.589], [7.349, 2.947, 6.974], [4.728, 10.387, 9.127], [1.292, 4.924, 3.2], [10.571, 9.717, 6.054]], "Si": [[2.345, 5.708, 9.819], [4.514, 5.832, 5.092], [3.795, 7.448, 2.752], [10.689, 2.08, 8.3], [8.136, 2.737, 5.551], [1.355, 0.813, 0.82], [6.523, 1.319, 3.039], [2.308, 0.766, 3.599], [4.238, 9.792, 7.684], [9.132, 4.361, 0.713], [6.013, 3.598, 3.634], [1.638, 6.113, 4.199], [2.395, 4.891, 6.927], [8.614, 4.786, 3.483], [8.266, 9.525, 9.731], [4.749, 0.148, 5.196], [1.7, 7.626, 0.679], [0.767, 3.531, 10.967], [9.839, 8.703, 7.118], [3.588, 2.904, 5.213], [4.649, 6.606, 8.153]]}}, "structure_relaxed_by_dft": {"cubic_cell_side_angstrom": 11.156, "positions_angstrom": {"Al": [[5.89, 10.085, 10.405], [3.476, 10.047, 1.452], [10.348, 9.405, 1.124], [10.316, 7.549, 3.034]], "La": [[1.053, 9.695, 9.398], [9.443, 10.853, 4.152], [2.591, 1.496, 8.396], [1.578, 9.406, 5.543], [10.064, 6.799, 10.121], [7.373, 4.063, 9.0], [0.004, 3.0, 3.689], [5.926, 6.336, 0.023], [8.896, 1.039, 0.245], [6.894, 8.143, 6.422], [3.304, 3.414, 1.752], [6.868, 9.245, 2.664], [7.543, 0.513, 7.568], [10.215, 5.404, 6.638]], "N": [[9.351, 3.826, 2.316], [0.868, 2.437, 1.156], [2.554, 2.384, 3.991], [2.849, 3.323, 6.715], [2.261, 4.292, 10.783], [2.614, 0.441, 1.974], [3.892, 6.316, 9.568], [9.719, 9.297, 10.581], [1.312, 6.972, 10.365], [6.966, 2.382, 4.326], [3.267, 6.635, 4.192], [2.591, 10.126, 7.555], [5.438, 2.565, 2.361], [9.039, 4.076, 4.99], [9.383, 9.046, 2.598], [8.574, 9.4, 8.025], [7.414, 11.027, 9.966], [7.719, 0.424, 2.26], [5.297, 10.329, 6.436], [4.633, 4.185, 4.597]], "O": [[1.452, 5.528, 5.76], [7.594, 9.615, 4.779], [4.555, 1.646, 5.763], [0.015, 10.993, 1.014], [5.093, 10.009, 0.791], [10.696, 4.634, 0.097], [8.513, 3.209, 10.953], [4.596, 8.158, 7.637], [3.853, 5.832, 6.742], [6.209, 6.181, 8.121], [1.677, 5.339, 8.299], [0.476, 0.764, 8.043], [0.612, 7.371, 4.122], [0.374, 2.734, 9.6], [9.211, 1.693, 8.775], [8.988, 1.368, 5.739], [0.756, 0.32, 4.043], [3.517, 9.002, 2.892], [9.248, 6.28, 3.453], [9.167, 7.492, 6.249], [10.831, 3.187, 7.105], [6.959, 8.552, 10.252], [2.74, 6.792, 1.617], [8.39, 5.764, 0.383], [1.998, 0.563, 10.517], [3.183, 10.955, 4.667], [11.065, 8.082, 7.986], [5.542, 0.107, 3.751], [2.301, 9.132, 0.43], [0.219, 7.86, 1.453], [6.955, 4.883, 3.263], [5.806, 4.322, 10.608], [5.282, 7.148, 2.213], [5.798, 6.721, 5.076], [9.15, 5.459, 8.582], [7.304, 2.899, 6.952], [4.758, 10.421, 9.106], [1.268, 4.885, 3.212], [10.54, 9.732, 6.027]], "Si": [[2.349, 5.711, 9.83], [4.512, 5.829, 5.087], [3.795, 7.424, 2.738], [10.695, 2.108, 8.287], [8.111, 2.743, 5.527], [1.352, 0.825, 0.854], [6.503, 1.326, 3.01], [2.287, 0.757, 3.626], [4.245, 9.793, 7.68], [9.158, 4.354, 0.741], [5.994, 3.601, 3.616], [1.637, 6.089, 4.192], [2.41, 4.881, 6.952], [8.597, 4.796, 3.492], [8.274, 9.53, 9.718], [4.745, 0.125, 5.183], [1.691, 7.627, 0.681], [0.765, 3.535, 10.985], [9.834, 8.709, 7.103], [3.595, 2.891, 5.251], [4.661, 6.601, 8.163]]}}, "run_times": ["melt and quench on the learned potential PET-MAD-S 1.6 (with VASP's single points, to correct its pressure), 6 runs (98 to 101 atoms): 6,714 to 7,784 s each on 4 vCPUs (AMD EPYC).", "r²SCAN+rVV10 relaxation in VASP, 6 runs (98 to 101 atoms): 609 to 1,370 s each on 16 vCPUs (AMD EPYC).", "r²SCAN response to a field in VASP, 4 runs (98 to 101 atoms): 1,846 to 5,450 s each on 16 vCPUs (AMD EPYC).", "r²SCAN+rVV10 force constants in VASP, 4 runs (98 to 101 atoms): 630 to 1,863 s each on 16 vCPUs (AMD EPYC, Intel Xeon).", "r²SCAN+rVV10 elastic constants in VASP, 6 runs (98 to 101 atoms): 1,022 to 2,632 s each on 16 vCPUs (AMD EPYC, Intel Xeon).", "HSE06 levels in VASP, 4 runs (98 to 101 atoms): 171 to 1,040 s each on 16 vCPUs (AMD EPYC).", "r²SCAN optical spectrum in VASP, 4 runs (98 to 101 atoms): 939 to 1,071 s each on 16 vCPUs (AMD EPYC, Intel Xeon)."]}